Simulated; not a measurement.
{"formula": "Cr5B6", "space_group": "Cmmm", "property": "Bader charges", "method": {"name": "r²SCAN, with Bader's analysis of the density", "program": "our DFT code", "known_error": "In our tests on over 100 crystals, our DFT code's and VASP's mean charges of an element differed by 0.01 e in the median, and by about 0.3 e at most, in perchlorates, where our DFT code's match a calculation with all the electrons."}, "notes": ["Sites are numbered by element in the order of the structure's list, and are given only where an element's atoms differ by 0.05 e or more.", "A Bader charge is not an oxidation state: in a salt it's usually smaller, and in an alloy it also counts how the atoms share the space.", "Our own script averages the atoms' charges, and gives any maximum of the density on a bond between two like atoms of a non-metal or metalloid to those atoms.", "Electrons between the atoms, as in an electride, count as an atom's unless the density has a maximum there.", "The remaining notes are on the crystal's structure and ground state.", "r²SCAN puts the magnetic metals Cr, Fe and Co too low in energy beside many of their compounds, so one that has been made can seem unstable, most of all where that element is among its competing phases.", "r²SCAN can give a metal moments that are too large, or that the real one lacks, and can choose the wrong order."], "caution": "The crystal's structure or ground state is in some doubt; see the notes after the results.", "structure": {"cell": {"a": 2.924, "b": 20.716, "c": 2.948}, "sites": [["Cr", "2a", 0, 0, 0], ["Cr", "4i", 0, 0.3839, 0], ["Cr", "4j", 0, 0.1956, 0.5], ["B", "4i", 0, 0.2745, 0], ["B", "4j", 0, 0.0874, 0.5], ["B", "4j", 0, 0.4588, 0.5]], "relaxed_in": "r²SCAN", "starting_structure": "a calculated one, made by putting other elements into a structure from the Materials Project or the Crystallography Open Database and relaxing it with the learned potential PET-OMat"}, "values": {"mean_charges_e": {"Cr": 0.9, "B": -0.75}, "charges_of_unlike_sites_e": {"Cr1": 1.1, "Cr2": 0.85, "Cr3": 0.85, "B1": -0.84, "B2": -0.74, "B3": -0.66}, "mean_basin_volumes_Å3": {"Cr": 8.6, "B": 7.7}}, "ground_state": {"method": "r²SCAN", "program": "our DFT code", "energy_above_hull_meV_per_atom": 13, "magnetic_order": "antiferromagnetic"}, "notes_on_the_results": {"notes": ["The remaining notes are on the crystal's structure and ground state.", "In its magnetic order, a distortion strains the crystal by up to 0.3%, which is averaged out in the structure that is given."]}, "run_times": {"this_property": ["Our DFT code, r²SCAN single point with Bader charges (22 atoms, 520 k-points, spin-polarised): 2.2 min on 16 vCPUs (AMD EPYC)."]}}